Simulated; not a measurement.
{"material": "amorphous SiO₂/largely crystalline HfO₂ with an oxide layer of 50% Ca and 50% Zr", "family": "dipole layers between amorphous silica and largely crystalline hafnia", "design": {"dopant": "Zr", "codopant": "Ca", "share": 50}, "added_cations_1e14_per_cm2": {"Ca": 3.63, "Zr": 3.63}, "method": "Learned potentials made this structure. NEP89 quenched the two films, and PET-MAD relaxed them, and then, with every mass set to 25 u, melted the middle of the stack at 5000 K, held it at 3200 K for 4.5 ps, cooled it to 1400 K in 9 ps and then to 100 K, and relaxed it. r²SCAN at 500 eV (PAW, Γ point, dipole correction) then relaxed it for up to 12 steps, towards 0.12 eV/Å. Atoms tagged 0 stayed where the potentials put them, and those tagged 2 moved as one body. The undoped stacks' and crystalline oxides' values were calculated beforehand in the DFT code, with the same PAW files. A threshold shift is the vacuum step of a blank, which is the same stack with a layer of HfO₂, less this stack's.", "check_against_measurements": "This method missed its check: for six elements, differences between mean shifts were 0.32 V off, where 0.25 was allowed and predicting no change gives 0.44. That supports a large change's direction, and not its size. The other quantities are unchecked. No measured shift was compared for Ca. No measured shift was compared for Zr.", "limits": "There is no silicon channel, gate metal or fixed charge, and the layer was put at the interface by hand. The potentials have no explicit long-range electrostatics. PET-MAD's energies favour large dipoles more than r²SCAN's do, so it probably exaggerates differences between layers. The slab's free faces can set its gap. The melt's height is fixed by an assumed volume for each oxide, which the added thickness mostly repeats.", "note": "This is one small glass. Its step scatters from glass to glass by 0.6 to 1.2 V, depending on the layer, so only the mean of many is a prediction. A state's shares are as the DFT code divides it among the atoms, and another division would give other shares.", "zero_of_the_shifts": "The blank only adds HfO₂ to HfO₂, which should shift nothing, yet its vacuum step lies 0.26 ± 0.05 V from that of the stack with no layer, for an unknown cause. So the zero of these shifts is unsure by about that much, and those from the blank were mostly more negative than the measured ones.", "threshold_shift_of_all_cells_V": {"mean": -0.482, "standard_error": 0.075, "cells": 127, "mean_from_the_stack_with_no_layer": -0.213}, "r2SCAN": {"vacuum_step_hafnia_less_silica_eV": 0.049, "slab_gap_eV": 3.615, "highest_filled_state_shares": {"O": 0.95, "Si": 0.0, "Hf": 0.05, "Ca": 0.0, "Zr": 0.0}, "lowest_empty_state_shares": {"O": 0.55, "Si": 0.07, "Hf": 0.09, "Ca": 0.06, "Zr": 0.22}, "threshold_shift_V": -1.076, "largest_force_left_eV_per_angstrom": 0.108, "dopants": {"Ca": {"effective_coordination_number": 4.57, "oxygen_bond_angstrom": 2.35, "share_of_its_oxygens_on_Si": 0.69, "share_of_its_oxygens_on_Hf": 0.56}, "Zr": {"effective_coordination_number": 5.45, "oxygen_bond_angstrom": 2.083, "share_of_its_oxygens_on_Si": 0.25, "share_of_its_oxygens_on_Hf": 0.85}}, "Si_O_Si_bridges": 40, "oxygens_on_one_Si": 16, "O_O_bonds": 0}, "structure_from_the_learned_potentials": {"cell_angstrom": [10.5, 10.5, 29.0], "elements": "O Si O Si O O O O O O Si O Si O O O O Si O Si O O O Si O O Si O O O O Si Si Si O O Si O Si O O O O O O O Si Si Si O Si O Si Si O Si O O O O Si O Si Si O O O O O O Si O O Hf O O O O O O O Hf O O Hf O O Hf Hf Hf Hf O O O O O Hf O O O O O Hf O Hf Hf Hf O Hf O Hf Hf O O O Hf O Hf Hf O O O O Hf O O O O O O Hf O O Hf O O Hf O O Hf Hf O O O O O O O Ca O O Ca Zr O O Zr O O Zr Ca O Ca Zr O", "tags": "10001100010110110101101110011001111100011100111000100111100001000000010011211212221112221112221121211221212112211211211221221222211222112112221111111111111111111111", "positions_angstrom": [[1.905, 1.04, 13.309], [8.499, 0.38, 6.484], [6.005, 5.307, 8.076], [9.253, 5.872, 7.018], [6.502, 3.932, 14.949], [7.069, 3.684, 9.822], [2.183, 1.842, 8.264], [8.112, 10.235, 7.927], [0.698, 2.908, 6.344], [6.096, 9.124, 9.466], [9.8, 2.844, 7.191], [0.271, 4.54, 12.347], [1.018, 2.05, 9.376], [5.594, 0.103, 7.457], [3.531, 2.27, 11.623], [9.229, 9.367, 13.386], [1.512, 9.627, 7.933], [6.296, 8.173, 10.742], [10.091, 1.973, 8.528], [8.778, 6.812, 9.907], [4.488, 4.045, 9.925], [7.318, 10.379, 5.472], [7.028, 1.06, 9.744], [3.961, 3.85, 11.434], [7.123, 9.004, 11.9], [7.854, 5.862, 6.186], [1.434, 7.113, 6.169], [8.207, 6.811, 12.992], [0.913, 3.566, 9.994], [1.994, 0.681, 5.904], [9.397, 4.352, 7.557], [0.306, 7.385, 16.031], [8.57, 8.234, 12.414], [2.512, 0.99, 11.841], [1.145, 6.502, 14.918], [4.844, 7.861, 11.382], [5.011, 2.874, 6.269], [5.503, 6.865, 5.968], [4.252, 7.87, 5.976], [7.146, 6.868, 10.251], [2.742, 8.359, 9.893], [9.357, 7.98, 10.914], [9.069, 6.907, 8.282], [4.816, 9.271, 5.26], [9.336, 5.361, 10.371], [2.41, 7.696, 12.421], [7.554, 2.348, 10.625], [2.5, 8.381, 8.325], [2.096, 2.129, 6.66], [8.59, 2.023, 6.461], [3.332, 8.5, 11.379], [5.71, 4.23, 5.688], [5.738, 3.947, 8.952], [10.164, 4.078, 10.9], [6.844, 2.256, 12.032], [7.813, 2.904, 14.996], [8.821, 3.477, 13.931], [1.685, 7.072, 7.789], [0.053, 6.23, 6.051], [9.991, 10.393, 6.178], [1.025, 9.971, 6.403], [2.807, 4.948, 11.567], [6.66, 10.376, 8.639], [6.28, 5.552, 6.475], [3.852, 8.416, 7.443], [5.303, 1.534, 5.387], [3.381, 3.003, 6.234], [5.571, 2.79, 7.813], [1.128, 8.597, 5.574], [9.13, 2.796, 10.989], [5.718, 0.02, 5.834], [2.946, 6.941, 5.484], [7.798, 10.069, 16.333], [10.428, 2.238, 17.293], [6.342, 9.195, 21.92], [4.545, 7.772, 19.837], [3.735, 3.732, 16.366], [6.34, 3.948, 21.921], [3.01, 5.373, 17.991], [8.093, 3.622, 23.732], [8.092, 8.874, 23.733], [4.59, 5.063, 22.215], [7.28, 1.39, 14.677], [4.399, 2.566, 19.584], [10.135, 6.162, 19.373], [9.841, 9.197, 21.916], [1.099, 1.18, 23.68], [8.091, 10.311, 22.206], [4.595, 3.506, 14.56], [4.566, 4.033, 18.236], [6.204, 6.586, 19.619], [9.844, 1.222, 21.725], [4.593, 1.18, 23.679], [2.839, 3.95, 21.922], [9.952, 0.205, 17.893], [0.828, 3.51, 15.956], [4.593, 10.31, 22.207], [7.829, 10.497, 20.07], [1.09, 3.62, 23.74], [2.827, 4.74, 14.281], [4.745, 9.799, 16.244], [6.342, 6.473, 21.73], [2.841, 7.726, 23.311], [8.107, 5.625, 19.813], [2.841, 2.473, 23.307], [4.531, 9.244, 18.363], [9.842, 2.476, 23.308], [6.202, 0.131, 18.171], [9.504, 9.814, 15.337], [1.087, 8.873, 23.734], [1.091, 5.061, 22.214], [2.004, 4.995, 16.255], [8.451, 2.849, 16.529], [2.844, 1.226, 21.719], [5.97, 2.564, 17.488], [2.816, 6.638, 19.61], [4.587, 3.62, 23.735], [6.214, 1.434, 19.684], [6.058, 0.786, 16.27], [9.845, 3.945, 21.921], [8.084, 1.183, 23.677], [1.219, 5.212, 20.1], [1.098, 6.433, 23.683], [1.09, 10.313, 22.206], [2.818, 8.127, 18.09], [2.846, 6.476, 21.727], [2.84, 9.201, 21.925], [9.841, 6.472, 21.73], [8.093, 6.432, 23.685], [2.838, 0.119, 17.929], [7.823, 3.99, 18.208], [6.34, 1.223, 21.721], [4.593, 8.87, 23.733], [6.342, 7.724, 23.312], [9.533, 8.111, 18.652], [9.774, 4.255, 18.267], [9.842, 7.728, 23.309], [0.075, 1.049, 15.522], [0.608, 6.401, 17.306], [6.34, 2.475, 23.305], [8.093, 5.062, 22.212], [4.592, 6.43, 23.689], [4.503, 0.004, 20.033], [7.645, 2.788, 19.655], [3.479, 10.119, 11.731], [5.014, 4.164, 12.634], [6.576, 8.135, 18.415], [9.307, 7.795, 15.701], [6.005, 0.525, 12.872], [1.09, 7.672, 19.853], [1.49, 2.439, 18.46], [7.387, 4.794, 12.724], [2.686, 1.317, 19.57], [4.6, 5.246, 20.032], [1.264, 10.422, 20.072], [1.014, 9.194, 18.519], [0.92, 8.943, 16.16], [1.387, 1.06, 10.628], [1.77, 5.848, 12.943], [2.662, 0.113, 15.523], [6.194, 5.24, 18.011], [0.354, 2.616, 13.878], [8.156, 9.534, 18.384], [4.635, 1.549, 14.705]]}, "structure_after_r2SCAN": {"cell_angstrom": [10.5, 10.5, 29.0], "elements": "O Si O Si O O O O O O Si O Si O O O O Si O Si O O O Si O O Si O O O O Si Si Si O O Si O Si O O O O O O O Si Si Si O Si O Si Si O Si O O O O Si O Si Si O O O O O O Si O O Hf O O O O O O O Hf O O Hf O O Hf Hf Hf Hf O O O O O Hf O O O O O Hf O Hf Hf Hf O Hf O Hf Hf O O O Hf O Hf Hf O O O O Hf O O O O O O Hf O O Hf O O Hf O O Hf Hf O O O O O O O Ca O O Ca Zr O O Zr O O Zr Ca O Ca Zr O", "tags": "10001100010110110101101110011001111100011100111000100111100001000000010011211212221112221112221121211221212112211211211221221222211222112112221111111111111111111111", "positions_angstrom": [[1.731, 0.907, 13.237], [8.499, 0.38, 6.484], [6.005, 5.307, 8.076], [9.253, 5.872, 7.018], [6.146, 3.465, 14.945], [7.074, 3.655, 9.792], [2.183, 1.842, 8.264], [8.112, 10.235, 7.927], [0.698, 2.908, 6.344], [6.079, 9.111, 9.435], [9.8, 2.844, 7.191], [0.128, 4.39, 12.365], [1.007, 2.012, 9.371], [5.594, 0.103, 7.457], [3.42, 2.208, 11.642], [9.155, 9.117, 13.404], [1.512, 9.627, 7.933], [6.256, 8.1, 10.674], [10.091, 1.973, 8.528], [8.739, 6.727, 9.893], [4.496, 3.977, 9.944], [7.318, 10.379, 5.472], [6.977, 1.027, 9.766], [3.86, 3.799, 11.42], [7.077, 8.894, 11.852], [7.854, 5.862, 6.186], [1.434, 7.113, 6.169], [8.045, 6.622, 12.853], [0.867, 3.497, 10.021], [1.994, 0.681, 5.904], [9.397, 4.352, 7.557], [-0.177, 6.934, 15.892], [8.479, 8.065, 12.384], [2.42, 0.898, 11.814], [0.73, 6.148, 14.765], [4.796, 7.799, 11.308], [5.011, 2.874, 6.269], [5.503, 6.865, 5.968], [4.252, 7.87, 5.976], [7.1, 6.818, 10.138], [2.671, 8.306, 9.896], [9.322, 7.862, 10.916], [9.069, 6.907, 8.282], [4.816, 9.271, 5.26], [9.321, 5.27, 10.285], [2.392, 7.604, 12.453], [7.481, 2.327, 10.642], [2.5, 8.381, 8.325], [2.096, 2.129, 6.66], [8.59, 2.023, 6.461], [3.276, 8.41, 11.382], [5.71, 4.23, 5.688], [5.738, 3.947, 8.952], [10.081, 3.989, 10.894], [6.695, 2.249, 12.005], [7.452, 2.434, 14.942], [8.505, 3.144, 14.001], [1.685, 7.072, 7.789], [0.053, 6.23, 6.051], [9.991, 10.393, 6.178], [1.025, 9.971, 6.403], [2.684, 4.883, 11.466], [6.66, 10.376, 8.639], [6.28, 5.552, 6.475], [3.852, 8.416, 7.443], [5.303, 1.534, 5.387], [3.381, 3.003, 6.234], [5.571, 2.79, 7.813], [1.128, 8.597, 5.574], [9.065, 2.692, 11.0], [5.718, 0.02, 5.834], [2.946, 6.941, 5.484], [7.243, 9.515, 16.183], [10.017, 1.819, 17.188], [5.76, 8.529, 21.786], [3.985, 7.167, 19.7], [3.265, 3.208, 16.192], [5.757, 3.282, 21.787], [2.505, 4.812, 17.864], [7.51, 2.956, 23.598], [7.509, 8.207, 23.598], [4.007, 4.396, 22.08], [6.994, 0.922, 14.542], [3.881, 1.922, 19.434], [9.564, 5.586, 19.282], [9.258, 8.53, 21.782], [0.516, 0.514, 23.545], [7.508, 9.645, 22.072], [4.249, 3.108, 14.461], [4.013, 3.415, 18.112], [5.62, 5.973, 19.493], [9.261, 0.555, 21.591], [4.01, 0.514, 23.545], [2.256, 3.283, 21.788], [9.398, -0.381, 17.618], [0.392, 3.128, 15.873], [4.01, 9.644, 22.073], [7.256, 9.833, 19.92], [0.507, 2.954, 23.605], [2.573, 4.506, 14.197], [4.194, 9.351, 16.086], [5.759, 5.806, 21.596], [2.258, 7.06, 23.177], [7.528, 5.014, 19.679], [2.258, 1.807, 23.172], [3.982, 8.653, 18.21], [9.259, 1.809, 23.173], [5.642, -0.441, 18.015], [9.109, 9.467, 15.413], [0.504, 8.207, 23.599], [0.508, 4.394, 22.08], [1.58, 4.599, 16.1], [8.007, 2.267, 16.482], [2.261, 0.56, 21.585], [5.484, 2.01, 17.34], [2.248, 6.042, 19.495], [4.004, 2.954, 23.601], [5.687, 0.808, 19.567], [5.594, 0.258, 16.108], [9.262, 3.279, 21.786], [7.502, 0.517, 23.542], [0.651, 4.619, 19.956], [0.515, 5.766, 23.549], [0.507, 9.646, 22.072], [2.277, 7.525, 17.959], [2.263, 5.81, 21.593], [2.257, 8.534, 21.79], [9.258, 5.806, 21.595], [7.51, 5.766, 23.551], [2.288, -0.482, 17.816], [7.274, 3.4, 18.119], [5.757, 0.556, 21.586], [4.01, 8.203, 23.598], [5.76, 7.058, 23.177], [8.961, 7.518, 18.54], [9.247, 3.699, 18.159], [9.259, 7.062, 23.174], [-0.202, 0.653, 15.427], [0.104, 5.896, 17.127], [5.757, 1.808, 23.17], [7.51, 4.396, 22.078], [4.009, 5.763, 23.555], [3.951, -0.632, 19.897], [7.1, 2.178, 19.544], [3.419, 10.047, 11.697], [4.828, 4.096, 12.676], [5.991, 7.524, 18.249], [8.832, 7.395, 15.604], [5.82, 0.391, 12.66], [0.533, 7.088, 19.727], [1.072, 1.913, 18.352], [7.136, 4.624, 12.971], [2.165, 0.691, 19.47], [4.036, 4.616, 19.906], [0.676, 9.838, 19.922], [0.48, 8.607, 18.384], [0.474, 8.469, 16.076], [1.343, 0.96, 10.566], [1.639, 5.714, 12.892], [2.16, -0.303, 15.414], [5.623, 4.634, 17.897], [0.002, 2.274, 13.771], [7.566, 8.902, 18.213], [4.383, 1.158, 14.485]]}, "run_times": ["melt and quench of 2 cells with the learned potential PET-MAD, 64 runs (164 atoms): 1,963 to 5,732 s each on 4 vCPUs (AMD EPYC, Intel Xeon).", "r²SCAN relaxation, 127 runs (164 atoms): 104 to 916 s each on 16 vCPUs (AMD EPYC, Intel Xeon).", "HSE06 single point, 4 runs (164 atoms): 477 to 692 s each on 16 vCPUs (AMD EPYC, Intel Xeon)."]}